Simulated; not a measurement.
{"formula": "Y3Mo2N6", "space_group": "I4/mmm", "property": "electric field gradients and quadrupole couplings", "method": {"name": "r²SCAN", "program": "dft", "known_error": "In our tests on 74 crystals, 83 quadrupole couplings of various elements lay typically 10% from the measured ones, and within 25% four times in five, though small ones can be far off."}, "notes": ["The gradients are for atoms at rest. Vzz is the tensor's principal value of largest size. A coupling is the size of eQVzz/h, for the isotope's tabulated quadrupole moment Q (Stone, IAEA, INDC(NDS)-0833, 2021). A site's number counts its element's sites in the structure's order."], "caution": "Some of these results are doubtful; see the notes after them.", "values": {"sites": {"Y1": {"Vzz_1e21_V_per_m2": 1.84, "asymmetry": 0.0}, "Y2": {"Vzz_1e21_V_per_m2": -11.5, "asymmetry": 0.0}, "Mo": {"Vzz_1e21_V_per_m2": 17.0, "asymmetry": 0.0, "isotope": "95Mo", "quadrupole_coupling_size_MHz": 9.06, "highest_NQR_line_MHz": 2.72}, "N1": {"Vzz_1e21_V_per_m2": -2.02, "asymmetry": 0.0, "Vzz_axis": "along c (towards a neighbouring Mo)", "isotope": "14N", "quadrupole_coupling_size_MHz": 0.999, "highest_NQR_line_MHz": 0.749}, "N2": {"Vzz_1e21_V_per_m2": 2.59, "asymmetry": 0.47, "Vzz_axis": "along c", "isotope": "14N", "quadrupole_coupling_size_MHz": 1.28, "highest_NQR_line_MHz": 1.11}}}, "structure": {"cell": {"a": 3.923, "c": 18.696}, "sites": [["Y", "2a", 0, 0, 0], ["Y", "4e", 0, 0, 0.1803], ["Mo", "4e", 0, 0, 0.4031], ["N", "4e", 0, 0, 0.2994], ["N", "8g", 0, 0.5, 0.0846]], "relaxed_in": "r²SCAN", "starting_structure": "a guess, made by putting other elements into a structure that a learned potential had relaxed, and scaling its cell"}, "ground_state": {"method": "r²SCAN", "program": "dft", "energy_above_hull_meV_per_atom": 127, "magnetic_order": "none"}, "notes_on_the_results": {"notes": ["By Löwdin's projections, N1's p orbital along the axis of Vzz holds 1.38 electrons, and the two across it 1.39 each on average; N2's p orbital along the axis of Vzz holds 1.36 electrons, and the two across it 1.42 each on average. These counts move charge from anions to cations, so they compare only between sites with like neighbours, and to about 0.03 electron. In our tests an imbalance of under 0.2 electron followed the gradient poorly.", "At Y1, Y2 and Mo, a coarser mesh of k-points may change the gradient by up to a quarter, or by 0.04 × 10²¹ V/m² where it is small."]}, "run_times": {"this_property": ["r²SCAN single point with electric field gradients (11 atoms, 1,600 k-points): 7 s on 16 vCPUs (AMD EPYC).", "r²SCAN single point with electric field gradients (11 atoms, 675 k-points): 12 s on 4 vCPUs (AMD EPYC).", "r²SCAN single point (11 atoms, 675 k-points): 16 s on 4 vCPUs (AMD EPYC).", "Together these used 3.7 vCPU-minutes."]}}